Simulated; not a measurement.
{"formula": "Ca2NiRuGe2", "space_group": "P-4m2", "property": "Mössbauer parameters", "of": {"nucleus": "99Ru"}, "method": {"name": "r²SCAN", "program": "dft", "known_error": "In our tests its isomer shifts missed 11 measured ones by 0.06 mm/s on average, of a range of 1.9."}, "notes": ["The parameters are for atoms at rest. Velocities are for the γ ray of 89.4 keV. The coupling is eQVzz, for the excited level's tabulated quadrupole moment Q of +231 mb (Stone, IAEA, INDC(NDS)-0833, 2021).", "The isomer shift is against Ru metal, from the density at the nucleus by a straight line that is fitted to the measured shifts of 11 sites. Four of those are complex ions, which we calculated in salts of our own choice. We haven't compared this nucleus's calculated couplings with measured ones."], "values": {"sites": {"Ru": {"isomer_shift_mm_per_s": -0.36, "quadrupole_coupling_mm_per_s": -0.16, "Vzz_1e21_V_per_m2": -2.08, "asymmetry": 0, "Vzz_axis": "along c"}}}, "structure": {"cell": {"a": 4.112, "c": 6.935}, "sites": [["Ca", "2g", 0, 0.5, 0.3238], ["Ni", "1a", 0, 0, 0], ["Ru", "1b", 0.5, 0.5, 0], ["Ge", "2g", 0, 0.5, 0.8055]], "relaxed_in": "r²SCAN", "starting_structure": "a calculated one from the Open Quantum Materials Database"}, "ground_state": {"method": "r²SCAN", "program": "dft", "energy_above_hull_meV_per_atom": 27, "magnetic_order": "none"}, "notes_on_the_results": {"notes": ["By Löwdin's projections, Ru's d orbitals hold 7.52 electrons, and dxy + dx²−y² − (dxz + dyz)/2 − dz² is −0.23, with z along the axis of Vzz. These counts move charge from anions to cations, so they compare only between sites with like neighbours, and to about 0.03 electron. A positive imbalance makes Vzz more positive, but uneven p orbitals, which aren't counted, often outweigh it."]}, "run_times": {"this_property": ["r²SCAN single point with electric field gradients (6 atoms, 3,200 k-points): 21 s on 16 vCPUs (AMD EPYC).", "r²SCAN single point with electric field gradients (6 atoms, 1,536 k-points): 41 s on 4 vCPUs (AMD EPYC).", "r²SCAN single point (6 atoms, 720 k-points): 28 s on 4 vCPUs (AMD EPYC).", "Together these used 10 vCPU-minutes."]}}